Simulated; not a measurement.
{"formula": "CaHfO3", "space_group": "P4/mbm", "property": "lattice thermal conductivity", "of": {"temperature_K": 300}, "method": {"name": "harmonic phonons by finite displacements in r²SCAN", "program": "Our DFT code for the forces and phonopy 4.13 for the interpolation, with our own scripts for the force constants and sums", "known_error": "In our tests of r²SCAN, 11 of 136 crystals with a measured structure had an imaginary mode, and in 7 crystals whose lowest mode was at 20i to 73i cm⁻¹, VASP's lay within 9 cm⁻¹ of it."}, "notes": ["The values leave out spin–orbit coupling.", "The remaining notes are on the crystal's structure and ground state.", "The gap in r²SCAN is typically 20 to 30% too narrow, by our tests.", "With spin–orbit coupling a gap in r²SCAN is usually too narrow, so it needn't be nearer the real one than the gap without."], "caution": "Some of these results are doubtful; see the notes after them.", "structure": {"cell": {"a": 5.623, "c": 4.099}, "sites": [["Ca", "2c", 0, 0.5, 0.5], ["Hf", "2a", 0, 0, 0], ["O", "2b", 0, 0, 0.5], ["O", "4g", 0.1765, 0.6765, 0]], "relaxed_in": "r²SCAN", "starting_structure": "a calculated one from the Alexandria database"}, "values": {"conductivity_W_per_m_K": null}, "ground_state": {"method": "r²SCAN", "program": "our DFT code", "energy_above_hull_meV_per_atom": 71, "magnetic_order": "none"}, "notes_on_the_results": {"notes": ["No conductivity was calculated, since the Boltzmann equation needs every phonon to be real.", "There are imaginary modes at 6 of the 7 wavevectors that were calculated. The lowest calculated mode is 182i cm⁻¹ at Z. It has 91% of its kinetic energy on O. O moves furthest. So the crystal would distort at 0 K, unless zero-point motion prevents it. Heat can make such a structure stable, which harmonic phonons can't show.", "The remaining notes are on the crystal's structure and ground state.", "The crystal lies 71 meV per atom above another structure of this formula, one from the Materials Project in space group Pnma."]}, "run_times": {"this_property": ["Our DFT code, r²SCAN single point, 27 runs: from 8 s (10 atoms, 64 k-points) to 34 s (20 atoms, 32 k-points) on 4 vCPUs (Intel Xeon), summing to 11 min.", "Our DFT code, r²SCAN single point, 9 runs (40 atoms, 16 k-points): 9 to 15 s each on 16 vCPUs (AMD EPYC), summing to 1.9 min.", "Our DFT code, r²SCAN DFPT permittivity and Born charges with their ground state (10 atoms, 72 k-points, further k-points of its own for the field's response): 19 s on 4 vCPUs (Intel Xeon).", "phonopy, phonon spectrum and thermal properties from given force constants (10 atoms): 2 s on 4 vCPUs (Intel Xeon).", "phonopy, phonon density of states from given force constants (10 atoms): 1 s on 4 vCPUs (Intel Xeon).", "Together these used 76 vCPU-minutes."]}}